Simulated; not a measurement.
{"material": "CaSi on GaN(000-1)", "family": "contacts to nitride semiconductors", "design": {"semiconductor": "GaN", "face": "(000-1)", "contact": "CaSi"}, "name": "CaSi on GaN(000-1)", "semiconductor": "GaN", "semiconductor_face": "(000-1)", "contact": "CaSi", "contact_structure": "CrB type", "contact_space_group": "Cmcm", "spin": "none, so any magnetic order is left out", "terminating_element": null, "segregated_element": null, "method": "Periodic cells of alternating semiconductor and contact, each with two interfaces and its own orientation of the contact, which takes the strain. The learned potential PET-MAD chose each cell's endings and arrangement. Our DFT code then relaxed all but the semiconductor's middle in r²SCAN (PAW, 480 eV). A barrier joins r²SCAN's Fermi level to the bulk's HSE06 band edges through the electrostatic potential in that middle, with spin–orbit coupling in the valence edge. It is the named face's, and the interface energy is the mean of that face's and the opposite one's. The interface energy is against the bulk semiconductor and the strained contact, whose strain energy is the learned potential's, at the chemical potentials given, which are in the middle of any range that is left free, and against the pure element for any added atoms. That with no reservoir has each cell at the potentials that favour it least, of those that the two crystals allow. A relaxation has settled once its forces are under 0.12 eV/Å and the next step promises under 0.03 eV, or once they are under 0.35 eV/Å and two steps have gained under 0.03 eV.", "check_against_measurements": {"summary": "This method failed its comparison with measurements on such contacts. Against published electron barriers of 13 contacts on GaN and AlN, it was 1.16 eV off (root mean square), though studies of n-type and p-type layers differ by more than that among themselves. Within one study, the difference between two contacts was 1.00 eV off, which is worse than the 0.42 eV of predicting none. AlGaN₂, BN, most compounds and interface energies are unchecked. That comparison came before the search was made to favour stoichiometric faces, and a rerun of most of its cases was still worse than predicting none. The calculated gaps of GaN and AlN are 3.15 and 5.61 eV, against a measured 3.43 (Liu et al., MRS Proceedings) and 6.02 (Physical Review B 82, 075208, 2010). So these values are this method's, and aren't known to be a real contact's.", "properties": {}}, "notes": ["on this polar face the barrier is rough, as the potential's slope in the semiconductor's middle is followed in a straight line to the face", "every interface is clean and at 0 K; the search lets the outer 3 to 4 Å of each crystal mix, which for a reactive metal can take up most or all of the contact, as that may be only 11 Å thick", "the search is short and can miss the lowest arrangement, and the barriers have no image lowering or band bending", "the k-mesh is shifted to leave out the zone's centre, so states at a band's very edge aren't sampled; a negative barrier means that the Fermi level lies in the band, and its size is rough", "VASP supplied the band edges' small steps from the k-mesh to the true extrema, and the spin–orbit shift", "in choosing the cells, any more or less N than a stoichiometric face has was priced at whichever end of the semiconductor's range of chemical potentials favours it least", "the search could add or remove outer atoms, so the element that meets the contact needn't be the one that usually ends this face"], "caution": "Some of these results are doubtful; see the notes after them.", "electron_barrier_eV": 1.28, "hole_barrier_eV": 1.87, "hse06_band_gap_eV": 3.15, "interface_energy_J_per_m2": 0.88, "interface_energy_with_no_reservoir_J_per_m2": 1.4, "values_are": "means over the cells", "cells_without_a_result": 0, "barrier_standard_error_eV": 0.16, "barrier_standard_error_is": "from these cells' scatter", "chemical_potentials_against_the_elements_eV": {"Ga": -0.65, "N": -0.65, "Ca": -0.61, "Si": -0.61}, "cells": [{"contact_face": "(001)", "contact_strains_percent": [3.3, -6.5], "area_angstrom2": 70.4, "formula": "Ca23Ga64N68Si19", "electron_barrier_eV": 0.89, "hole_barrier_eV": 2.26, "interface_energy_J_per_m2": 0.78, "rough_electron_barrier_at_the_opposite_face_eV": 0.77, "depth_of_the_deepest_atom_whose_bonding_differs_from_the_bulks_angstrom": 5.2, "k_mesh": [4, 4, 1], "largest_force_eV_per_angstrom": 0.124, "relaxation_settled": true, "thickest_mixed_layer_angstrom": 1.2, "contact_atoms": 42, "contact_atoms_over_3.6_angstrom_from_the_semiconductors": 24, "structure_from_the_learned_potential": {"lattice_angstrom": [[6.377, 5.523, 0.0], [-6.377, 5.523, 0.0], [-1.225, -1.922, 35.637]], "species": ["Ca", "Si", "Si", "Si", "Ca", "Ca", "Si", "Si", "Si", "Ca", "N", "N", "Ca", "Ca", "N", "Ca", "Ga", "Ga", "Ga", "N", "N", "N", "N", "N", "N", "N", "Ga", "N", "Ga", "Ga", "Ga", "Ga", "Ga", "Ga", "Ga", "Ga", "Ga", "Ga", "Ga", "Ga", "N", "N", "N", "N", "N", "N", "N", "N", "Ga", "Ga", "Ga", "Ga", "Ga", "Ga", "Ga", "Ga", "N", "N", "N", "N", "N", "N", "N", "N", "Ga", "Ga", "Ga", "Ga", "Ga", "Ga", "Ga", "Ga", "N", "N", "N", "N", "N", "N", "N", "N", "Ga", "Ga", "Ga", "Ga", "Ga", "Ga", "Ga", "Ga", "N", "N", "N", "N", "N", "N", "N", "N", "Ga", "Ga", "Ga", "Ga", "Ga", "Ga", "Ga", "Ga", "N", "N", "N", "N", "N", "N", "N", "N", "Ga", "Ga", "Ga", "Ga", "Ga", "Ga", "Ga", "Ga", "N", "N", "N", "N", "N", "N", "N", "N", "Ga", "Ga", "Ga", "Ga", "Ga", "Ga", "Ga", "Ga", "N", "N", "N", "N", "N", "N", "N", "N", "Ca", "Ca", "Si", "Ca", "Ca", "N", "Si", "Si", "Ca", "Si", "Ca", "Ca", "Si", "Si", "Si", "Ca", "Ca", "Ca", "Si", "Si", "Si", "Ca", "Ca", "Ca", "Si", "Si", "Si", "Ca", "Ca", "Ca"], "cartesian_positions_angstrom": [[0.624, 0.734, -12.941], [-3.869, 3.765, -12.878], [4.746, 4.1, -12.768], [0.485, 4.091, -12.908], [2.538, 6.298, -12.599], [-1.91, 6.153, -12.605], [-4.048, 4.758, -10.791], [5.119, 5.786, -10.952], [0.363, 5.132, -10.686], [-1.616, 3.152, -10.896], [1.622, 6.226, -10.27], [-1.206, 5.76, -10.454], [2.977, 3.989, -10.362], [0.098, 8.216, -10.694], [0.557, 3.574, -9.95], [0.994, 1.405, -9.72], [-1.591, 6.313, -8.639], [1.612, 6.352, -8.297], [0.058, 3.691, -8.083], [-1.643, 2.699, -7.704], [-1.688, 8.286, -9.054], [1.512, 8.22, -7.582], [3.189, 5.398, -7.553], [1.666, 2.687, -7.4], [-3.083, 5.485, -7.534], [-0.038, -0.078, -7.463], [4.743, 6.292, -8.308], [-0.034, 5.553, -7.559], [-3.349, 3.707, -8.345], [-0.301, 9.002, -7.729], [3.516, 3.412, -7.576], [-4.735, 6.313, -7.175], [-3.008, 5.448, -5.481], [-1.589, 8.308, -5.53], [-1.601, 2.733, -5.639], [0.0, 5.567, -5.594], [1.608, 8.267, -5.554], [-0.11, -0.059, -5.419], [1.579, 2.846, -5.393], [3.159, 5.543, -5.541], [-4.758, 6.406, -5.028], [3.176, 3.725, -4.832], [-3.166, 3.638, -4.922], [-1.554, 6.472, -4.867], [0.035, 9.184, -4.845], [4.748, 6.461, -4.898], [-0.054, 3.705, -4.929], [1.586, 6.448, -4.911], [-4.783, 6.443, -2.917], [3.188, 3.682, -2.917], [-3.188, 3.682, -2.917], [-1.594, 6.443, -2.917], [0.0, 9.204, -2.917], [4.783, 6.443, -2.917], [0.0, 3.682, -2.917], [1.594, 6.443, -2.917], [-3.188, 5.522, -2.277], [-1.594, 8.284, -2.277], [-1.594, 2.761, -2.277], [0.0, 5.522, -2.277], [1.594, 8.284, -2.277], [0.0, 0.0, -2.277], [1.594, 2.761, -2.277], [3.188, 5.522, -2.277], [-3.188, 5.522, -0.32], [-1.594, 8.284, -0.32], [-1.594, 2.761, -0.32], [0.0, 5.522, -0.32], [1.594, 8.284, -0.32], [0.0, 0.0, -0.32], [1.594, 2.761, -0.32], [3.188, 5.522, -0.32], [-4.783, 6.443, 0.32], [3.188, 3.682, 0.32], [-3.188, 3.682, 0.32], [-1.594, 6.443, 0.32], [0.0, 9.204, 0.32], [4.783, 6.443, 0.32], [0.0, 3.682, 0.32], [1.594, 6.443, 0.32], [-4.783, 6.443, 2.277], [3.188, 3.682, 2.277], [-3.188, 3.682, 2.277], [-1.594, 6.443, 2.277], [0.0, 9.204, 2.277], [4.783, 6.443, 2.277], [0.0, 3.682, 2.277], [1.594, 6.443, 2.277], [-3.188, 5.522, 2.917], [-1.594, 8.284, 2.917], [-1.594, 2.761, 2.917], [0.0, 5.522, 2.917], [1.594, 8.284, 2.917], [0.0, 0.0, 2.917], [1.594, 2.761, 2.917], [3.188, 5.522, 2.917], [-3.185, 5.528, 4.868], [-1.591, 8.282, 4.867], [-1.594, 2.765, 4.868], [-0.001, 5.525, 4.871], [1.596, 8.288, 4.866], [-0.0, 0.003, 4.866], [1.593, 2.762, 4.869], [3.19, 5.528, 4.862], [-4.784, 6.441, 5.512], [3.191, 3.687, 5.5], [-3.19, 3.687, 5.506], [-1.595, 6.446, 5.522], [0.0, 9.208, 5.508], [4.781, 6.445, 5.512], [-0.0, 3.681, 5.51], [1.598, 6.445, 5.506], [3.2, 3.69, 7.435], [1.59, 6.442, 7.45], [-3.194, 3.694, 7.452], [-0.002, 9.214, 7.451], [4.778, 6.455, 7.458], [-4.778, 6.427, 7.46], [-0.004, 3.689, 7.46], [-1.588, 6.441, 7.481], [1.615, 2.758, 8.064], [1.59, 8.286, 8.09], [-1.611, 2.769, 8.097], [0.016, 5.523, 8.098], [6.363, 5.528, 8.115], [-1.596, 8.303, 8.1], [3.188, 5.521, 8.117], [-3.192, 5.52, 8.123], [1.597, 2.736, 9.972], [1.581, 8.258, 10.014], [-1.63, 2.826, 10.037], [6.301, 5.52, 10.05], [3.18, 5.565, 10.046], [-1.547, 8.279, 10.034], [0.036, 5.483, 10.065], [-3.134, 5.559, 10.082], [0.022, 3.653, 10.641], [-1.553, 6.451, 10.658], [3.215, 3.682, 10.754], [-4.81, 6.438, 10.773], [1.594, 6.466, 10.793], [0.017, 9.194, 10.798], [4.771, 6.498, 10.806], [-3.227, 3.673, 10.819], [-4.772, 4.615, 12.239], [0.176, 2.141, 12.302], [2.991, 3.742, 12.492], [3.184, 7.045, 12.51], [-0.462, 7.178, 12.524], [-2.221, 8.464, 13.454], [1.365, 7.868, 14.82], [-2.872, 7.479, 14.793], [-0.934, 9.878, 14.872], [-0.851, 2.054, 14.973], [1.312, 4.3, 14.908], [-2.724, 4.355, 15.011], [1.364, 9.12, 16.882], [-0.752, 3.461, 16.928], [3.466, 3.446, 16.836], [-5.038, 6.753, 16.798], [-0.693, 6.805, 16.843], [3.424, 6.805, 16.846], [1.364, 7.588, 18.836], [-0.768, 2.076, 18.903], [-2.901, 7.57, 18.844], [1.373, 4.337, 18.853], [-0.78, 9.864, 18.845], [-2.904, 4.357, 18.863], [1.366, 8.966, 20.805], [-0.786, 3.594, 20.812], [3.49, 3.534, 20.844], [-5.004, 6.833, 20.894], [-0.82, 6.728, 20.803], [3.508, 6.739, 20.862]]}, "structure_relaxed_in_r2scan": {"lattice_angstrom": [[6.377, 5.523, 0.0], [-6.377, 5.523, 0.0], [-0.733, -1.359, 35.842]], "species": ["Ca", "Si", "Si", "Si", "Ca", "Ca", "Si", "Si", "Si", "Ca", "N", "N", "Ca", "Ca", "N", "Ca", "Ga", "Ga", "Ga", "N", "N", "N", "N", "N", "N", "N", "Ga", "N", "Ga", "Ga", "Ga", "Ga", "Ga", "Ga", "Ga", "Ga", "Ga", "Ga", "Ga", "Ga", "N", "N", "N", "N", "N", "N", "N", "N", "Ga", "Ga", "Ga", "Ga", "Ga", "Ga", "Ga", "Ga", "N", "N", "N", "N", "N", "N", "N", "N", "Ga", "Ga", "Ga", "Ga", "Ga", "Ga", "Ga", "Ga", "N", "N", "N", "N", "N", "N", "N", "N", "Ga", "Ga", "Ga", "Ga", "Ga", "Ga", "Ga", "Ga", "N", "N", "N", "N", "N", "N", "N", "N", "Ga", "Ga", "Ga", "Ga", "Ga", "Ga", "Ga", "Ga", "N", "N", "N", "N", "N", "N", "N", "N", "Ga", "Ga", "Ga", "Ga", "Ga", "Ga", "Ga", "Ga", "N", "N", "N", "N", "N", "N", "N", "N", "Ga", "Ga", "Ga", "Ga", "Ga", "Ga", "Ga", "Ga", "N", "N", "N", "N", "N", "N", "N", "N", "Ca", "Ca", "Si", "Ca", "Ca", "N", "Si", "Si", "Ca", "Si", "Ca", "Ca", "Si", "Si", "Si", "Ca", "Ca", "Ca", "Si", "Si", "Si", "Ca", "Ca", "Ca", "Si", "Si", "Si", "Ca", "Ca", "Ca"], "cartesian_positions_angstrom": [[-0.211, -0.182, -13.105], [-4.341, 3.304, -13.216], [3.946, 3.238, -13.109], [-0.055, 3.986, -13.081], [2.311, 5.937, -12.812], [-2.414, 5.742, -12.705], [-5.068, 5.109, -10.321], [5.436, 6.033, -10.577], [0.237, 5.112, -10.714], [-1.997, 3.2, -10.77], [1.506, 6.257, -10.361], [-1.373, 5.676, -10.488], [3.178, 4.439, -9.996], [-0.251, 8.016, -11.001], [0.55, 3.628, -9.969], [1.395, 2.196, -11.392], [-1.517, 6.307, -8.612], [1.621, 6.389, -8.298], [0.212, 3.648, -8.11], [-1.508, 2.741, -7.566], [-1.5, 8.309, -8.987], [1.616, 8.215, -7.531], [3.249, 5.404, -7.595], [1.772, 2.678, -7.441], [-3.06, 5.559, -7.529], [0.049, -0.044, -7.398], [4.888, 6.373, -8.208], [0.024, 5.538, -7.562], [-3.155, 3.688, -7.753], [0.18, 9.328, -8.401], [3.696, 3.321, -7.502], [-4.738, 6.388, -8.197], [-3.14, 5.578, -5.527], [-1.618, 8.311, -5.482], [-1.559, 2.736, -5.52], [-0.008, 5.546, -5.593], [1.559, 8.254, -5.524], [0.012, -0.031, -5.493], [1.606, 2.74, -5.484], [3.18, 5.52, -5.564], [-4.764, 6.423, -4.863], [3.129, 3.729, -4.794], [-3.185, 3.682, -4.948], [-1.567, 6.453, -4.855], [0.009, 9.187, -4.847], [4.78, 6.432, -4.889], [-0.001, 3.691, -4.907], [1.592, 6.434, -4.9], [-4.783, 6.443, -2.917], [3.188, 3.682, -2.917], [-3.188, 3.682, -2.917], [-1.594, 6.443, -2.917], [0.0, 9.204, -2.917], [4.783, 6.443, -2.917], [0.0, 3.682, -2.917], [1.594, 6.443, -2.917], [-3.188, 5.522, -2.277], [-1.594, 8.284, -2.277], [-1.594, 2.761, -2.277], [0.0, 5.522, -2.277], [1.594, 8.284, -2.277], [0.0, 0.0, -2.277], [1.594, 2.761, -2.277], [3.188, 5.522, -2.277], [-3.188, 5.522, -0.32], [-1.594, 8.284, -0.32], [-1.594, 2.761, -0.32], [0.0, 5.522, -0.32], [1.594, 8.284, -0.32], [0.0, 0.0, -0.32], [1.594, 2.761, -0.32], [3.188, 5.522, -0.32], [-4.783, 6.443, 0.32], [3.188, 3.682, 0.32], [-3.188, 3.682, 0.32], [-1.594, 6.443, 0.32], [0.0, 9.204, 0.32], [4.783, 6.443, 0.32], [0.0, 3.682, 0.32], [1.594, 6.443, 0.32], [-4.783, 6.443, 2.277], [3.188, 3.682, 2.277], [-3.188, 3.682, 2.277], [-1.594, 6.443, 2.277], [0.0, 9.204, 2.277], [4.783, 6.443, 2.277], [0.0, 3.682, 2.277], [1.594, 6.443, 2.277], [-3.188, 5.522, 2.917], [-1.594, 8.284, 2.917], [-1.594, 2.761, 2.917], [0.0, 5.522, 2.917], [1.594, 8.284, 2.917], [0.0, 0.0, 2.917], [1.594, 2.761, 2.917], [3.188, 5.522, 2.917], [-3.185, 5.524, 4.871], [-1.592, 8.278, 4.87], [-1.594, 2.76, 4.871], [-0.002, 5.519, 4.875], [1.596, 8.283, 4.87], [-0.002, -0.0, 4.87], [1.593, 2.757, 4.872], [3.19, 5.523, 4.864], [-4.784, 6.437, 5.509], [3.19, 3.683, 5.499], [-3.188, 3.683, 5.502], [-1.594, 6.442, 5.519], [-0.0, 9.204, 5.503], [4.78, 6.441, 5.512], [0.0, 3.676, 5.509], [1.599, 6.44, 5.502], [3.2, 3.685, 7.443], [1.593, 6.432, 7.453], [-3.189, 3.687, 7.454], [-0.004, 9.207, 7.453], [4.775, 6.449, 7.466], [-4.778, 6.422, 7.464], [-0.002, 3.679, 7.467], [-1.587, 6.436, 7.487], [1.616, 2.75, 8.065], [1.593, 8.28, 8.068], [-1.607, 2.764, 8.095], [0.018, 5.514, 8.088], [6.364, 5.522, 8.101], [-1.596, 8.296, 8.094], [3.188, 5.515, 8.121], [-3.19, 5.514, 8.113], [1.607, 2.733, 9.986], [1.586, 8.25, 10.004], [-1.621, 2.814, 10.059], [6.298, 5.517, 10.051], [3.174, 5.549, 10.071], [-1.568, 8.277, 10.043], [0.036, 5.472, 10.067], [-3.136, 5.544, 10.085], [0.027, 3.644, 10.648], [-1.552, 6.439, 10.644], [3.198, 3.67, 10.76], [-4.813, 6.421, 10.758], [1.591, 6.465, 10.783], [0.019, 9.185, 10.764], [4.772, 6.49, 10.795], [-3.231, 3.667, 10.798], [-4.788, 4.59, 12.236], [0.266, 2.162, 12.36], [3.034, 3.779, 12.55], [3.222, 7.047, 12.543], [-0.408, 7.205, 12.47], [-2.074, 8.484, 13.417], [1.326, 7.901, 14.787], [-3.068, 7.562, 14.568], [-1.025, 9.962, 14.85], [-0.974, 2.155, 14.918], [1.246, 4.437, 14.833], [-2.852, 4.4, 15.022], [1.249, 9.174, 16.83], [-0.829, 3.538, 16.888], [3.356, 3.46, 16.748], [-5.137, 6.806, 16.699], [-0.796, 6.867, 16.806], [3.33, 6.852, 16.826], [1.288, 7.681, 18.814], [-0.868, 2.156, 18.839], [-3.035, 7.567, 18.751], [1.333, 4.417, 18.837], [-0.923, 9.839, 18.827], [-3.02, 4.424, 18.835], [1.254, 9.021, 20.8], [-0.828, 3.713, 20.706], [3.333, 3.36, 20.805], [-5.23, 6.792, 20.786], [-0.876, 6.719, 20.792], [3.518, 6.901, 20.928]]}}, {"contact_face": "(111)", "contact_strains_percent": [-0.7, -6.7], "area_angstrom2": 61.6, "formula": "Ca20Ga55N60Si18", "electron_barrier_eV": 1.15, "hole_barrier_eV": 2.0, "interface_energy_J_per_m2": 0.71, "rough_electron_barrier_at_the_opposite_face_eV": 0.44, "depth_of_the_deepest_atom_whose_bonding_differs_from_the_bulks_angstrom": 5.2, "k_mesh": [6, 2, 1], "largest_force_eV_per_angstrom": 0.096, "relaxation_settled": true, "thickest_mixed_layer_angstrom": 1.4, "contact_atoms": 38, "contact_atoms_over_3.6_angstrom_from_the_semiconductors": 19, "structure_from_the_learned_potential": {"lattice_angstrom": [[4.783, 2.761, 0.0], [-7.971, 8.284, 0.0], [4.709, -2.97, 35.456]], "species": ["Si", "Si", "Ca", "Ca", "Ca", "Ca", "Si", "Si", "Si", "Si", "N", "Ca", "N", "Ca", "N", "N", "Ca", "Ca", "Ga", "N", "Ga", "N", "Ga", "N", "N", "N", "N", "Ga", "N", "Ga", "Ga", "Ga", "Ga", "Ga", "Ga", "Ga", "Ga", "Ga", "Ga", "N", "N", "N", "N", "N", "N", "N", "Ga", "Ga", "Ga", "Ga", "Ga", "Ga", "Ga", "N", "N", "N", "N", "N", "N", "N", "Ga", "Ga", "Ga", "Ga", "Ga", "Ga", "Ga", "N", "N", "N", "N", "N", "N", "N", "Ga", "Ga", "Ga", "Ga", "Ga", "Ga", "Ga", "N", "N", "N", "N", "N", "N", "N", "Ga", "Ga", "Ga", "Ga", "Ga", "Ga", "Ga", "N", "N", "N", "N", "N", "N", "N", "Ga", "Ga", "Ga", "Ga", "Ga", "Ga", "Ga", "N", "N", "N", "N", "N", "N", "N", "Si", "Ga", "Ga", "Ga", "Ga", "Ga", "Ga", "N", "N", "N", "N", "N", "N", "N", "Ca", "Si", "Ca", "Ca", "Ca", "Si", "Si", "Si", "Si", "Ca", "Ca", "Ca", "Ca", "Si", "Si", "Si", "Si", "Ca", "Ca", "Ca", "Ca", "Si", "Si"], "cartesian_positions_angstrom": [[-0.275, 0.729, -14.235], [-2.228, 6.164, -13.992], [-1.89, 3.202, -14.08], [-3.509, 8.868, -14.027], [1.695, 2.918, -13.614], [-5.087, 5.537, -13.05], [-6.258, 8.326, -12.899], [-0.075, 5.421, -13.158], [0.35, 4.059, -11.353], [-6.598, 7.172, -10.718], [2.033, 4.015, -11.401], [-0.566, 1.133, -11.245], [-5.873, 5.613, -10.868], [-3.259, 7.4, -10.655], [-3.442, 9.864, -10.15], [-0.419, 3.262, -10.081], [2.293, 1.798, -10.305], [-2.693, 3.677, -10.704], [-5.181, 5.874, -9.038], [-1.771, 8.165, -7.667], [-0.035, 3.661, -8.213], [-3.267, 5.388, -9.21], [-3.313, 9.356, -8.138], [-5.574, 7.861, -9.462], [1.64, 2.687, -7.664], [-1.674, 2.858, -7.453], [-0.095, 5.541, -7.556], [-2.014, 6.206, -7.797], [0.086, 0.085, -7.388], [-5.983, 8.832, -7.762], [3.214, 3.757, -7.692], [-3.322, 4.0, -7.68], [-4.763, 8.295, -5.577], [-3.182, 5.508, -5.57], [-1.577, 8.289, -5.576], [-1.613, 2.794, -5.442], [-0.029, 5.509, -5.502], [0.026, -0.014, -5.42], [1.568, 2.734, -5.524], [-6.366, 9.215, -4.86], [-4.78, 6.452, -4.937], [-3.169, 9.185, -4.897], [-3.218, 3.658, -4.854], [-1.591, 6.461, -4.886], [3.17, 3.675, -4.928], [0.005, 3.671, -4.903], [-6.377, 9.204, -2.917], [-4.783, 6.443, -2.917], [-3.188, 9.204, -2.917], [-3.188, 3.682, -2.917], [-1.594, 6.443, -2.917], [3.188, 3.682, -2.917], [0.0, 3.682, -2.917], [-4.783, 8.284, -2.277], [-3.188, 5.522, -2.277], [-1.594, 8.284, -2.277], [-1.594, 2.761, -2.277], [0.0, 5.522, -2.277], [0.0, 0.0, -2.277], [1.594, 2.761, -2.277], [-4.783, 8.284, -0.32], [-3.188, 5.522, -0.32], [-1.594, 8.284, -0.32], [-1.594, 2.761, -0.32], [0.0, 5.522, -0.32], [0.0, 0.0, -0.32], [1.594, 2.761, -0.32], [-6.377, 9.204, 0.32], [-4.783, 6.443, 0.32], [-3.188, 9.204, 0.32], [-3.188, 3.682, 0.32], [-1.594, 6.443, 0.32], [3.188, 3.682, 0.32], [0.0, 3.682, 0.32], [-6.377, 9.204, 2.277], [-4.783, 6.443, 2.277], [-3.188, 9.204, 2.277], [-3.188, 3.682, 2.277], [-1.594, 6.443, 2.277], [3.188, 3.682, 2.277], [0.0, 3.682, 2.277], [-4.783, 8.284, 2.917], [-3.188, 5.522, 2.917], [-1.594, 8.284, 2.917], [-1.594, 2.761, 2.917], [0.0, 5.522, 2.917], [0.0, 0.0, 2.917], [1.594, 2.761, 2.917], [-4.79, 8.284, 4.863], [-3.186, 5.519, 4.87], [-1.595, 8.279, 4.857], [-1.587, 2.763, 4.876], [0.006, 5.523, 4.873], [-0.004, 0.012, 4.867], [1.598, 2.776, 4.869], [-6.38, 9.219, 5.498], [-4.791, 6.438, 5.494], [-3.189, 9.206, 5.483], [-3.182, 3.677, 5.513], [-1.591, 6.445, 5.511], [3.189, 3.687, 5.534], [0.005, 3.684, 5.528], [-3.21, 9.215, 7.414], [1.588, 0.953, 7.441], [-3.175, 3.682, 7.468], [-1.603, 6.416, 7.463], [-4.788, 6.429, 7.436], [0.019, 3.688, 7.487], [3.196, 3.697, 7.499], [-4.8, 8.287, 8.022], [-3.204, 5.518, 8.069], [-7.947, 8.277, 8.075], [0.011, 5.525, 8.11], [-1.572, 2.78, 8.14], [-1.638, 8.286, 8.109], [1.604, 2.77, 8.166], [-1.645, 8.284, 9.892], [-4.815, 8.182, 9.94], [-7.883, 8.22, 10.008], [-3.241, 5.559, 10.054], [0.015, 5.649, 10.064], [-1.596, 2.786, 10.1], [1.717, 2.783, 10.143], [-4.992, 6.326, 10.448], [-1.644, 6.627, 10.476], [-3.105, 9.055, 10.583], [3.336, 3.683, 10.701], [-3.159, 3.748, 10.732], [0.06, 3.76, 10.839], [-6.307, 9.182, 10.803], [-0.02, 1.434, 12.516], [0.108, 4.242, 12.624], [-1.329, 7.46, 12.635], [-4.645, 9.186, 12.58], [-2.818, 3.873, 13.083], [2.094, 3.457, 13.704], [-4.074, 6.533, 13.833], [1.451, 2.054, 15.508], [0.062, 7.727, 15.464], [-0.007, 4.761, 15.531], [-6.332, 7.46, 15.614], [3.391, 4.284, 16.292], [-2.841, 7.108, 16.377], [-4.464, 9.665, 16.586], [-2.784, 4.115, 16.596], [-5.084, 8.186, 18.374], [1.305, 5.412, 18.389], [-0.1, 8.024, 18.515], [1.363, 2.491, 18.608], [-3.181, 10.385, 19.217], [-1.52, 4.824, 19.273], [-2.973, 7.46, 19.364], [-1.502, 1.885, 19.589]]}, "structure_relaxed_in_r2scan": {"lattice_angstrom": [[4.783, 2.761, 0.0], [-7.971, 8.284, 0.0], [4.529, -2.866, 35.543]], "species": ["Si", "Si", "Ca", "Ca", "Ca", "Ca", "Si", "Si", "Si", "Si", "N", "Ca", "N", "Ca", "N", "N", "Ca", "Ca", "Ga", "N", "Ga", "N", "Ga", "N", "N", "N", "N", "Ga", "N", "Ga", "Ga", "Ga", "Ga", "Ga", "Ga", "Ga", "Ga", "Ga", "Ga", "N", "N", "N", "N", "N", "N", "N", "Ga", "Ga", "Ga", "Ga", "Ga", "Ga", "Ga", "N", "N", "N", "N", "N", "N", "N", "Ga", "Ga", "Ga", "Ga", "Ga", "Ga", "Ga", "N", "N", "N", "N", "N", "N", "N", "Ga", "Ga", "Ga", "Ga", "Ga", "Ga", "Ga", "N", "N", "N", "N", "N", "N", "N", "Ga", "Ga", "Ga", "Ga", "Ga", "Ga", "Ga", "N", "N", "N", "N", "N", "N", "N", "Ga", "Ga", "Ga", "Ga", "Ga", "Ga", "Ga", "N", "N", "N", "N", "N", "N", "N", "Si", "Ga", "Ga", "Ga", "Ga", "Ga", "Ga", "N", "N", "N", "N", "N", "N", "N", "Ca", "Si", "Ca", "Ca", "Ca", "Si", "Si", "Si", "Si", "Ca", "Ca", "Ca", "Ca", "Si", "Si", "Si", "Si", "Ca", "Ca", "Ca", "Ca", "Si", "Si"], "cartesian_positions_angstrom": [[-0.137, 0.674, -14.321], [-2.026, 6.187, -14.102], [-1.734, 3.184, -13.941], [-3.371, 8.824, -14.104], [1.83, 2.852, -13.726], [-4.869, 5.539, -13.117], [-6.144, 8.267, -13.006], [0.113, 5.486, -13.291], [0.407, 3.943, -11.577], [-6.409, 7.187, -10.823], [2.125, 3.951, -11.711], [-0.481, 1.096, -11.259], [-5.548, 5.685, -10.89], [-2.911, 7.294, -10.737], [-3.274, 9.685, -10.345], [-0.205, 3.394, -10.096], [2.39, 1.9, -10.267], [-2.576, 3.263, -10.373], [-4.981, 5.956, -9.032], [-1.66, 8.18, -7.707], [0.055, 3.633, -8.196], [-3.098, 5.396, -9.136], [-2.875, 9.578, -8.423], [-5.607, 7.891, -9.374], [1.661, 2.681, -7.541], [-1.634, 2.896, -7.454], [-0.015, 5.569, -7.518], [-1.853, 6.238, -7.825], [0.068, 0.073, -7.392], [-6.017, 8.946, -7.642], [3.257, 3.8, -8.284], [-3.228, 4.021, -7.598], [-4.8, 8.308, -5.596], [-3.175, 5.526, -5.529], [-1.584, 8.313, -5.588], [-1.575, 2.745, -5.502], [-0.005, 5.5, -5.485], [-0.013, -0.009, -5.473], [1.604, 2.75, -5.55], [-6.4, 9.22, -4.824], [-4.782, 6.449, -4.918], [-3.18, 9.179, -4.897], [-3.188, 3.656, -4.85], [-1.576, 6.474, -4.884], [3.176, 3.678, -4.87], [0.011, 3.676, -4.882], [-6.377, 9.204, -2.917], [-4.783, 6.443, -2.917], [-3.188, 9.204, -2.917], [-3.188, 3.682, -2.917], [-1.594, 6.443, -2.917], [3.188, 3.682, -2.917], [0.0, 3.682, -2.917], [-4.783, 8.284, -2.277], [-3.188, 5.522, -2.277], [-1.594, 8.284, -2.277], [-1.594, 2.761, -2.277], [0.0, 5.522, -2.277], [0.0, 0.0, -2.277], [1.594, 2.761, -2.277], [-4.783, 8.284, -0.32], [-3.188, 5.522, -0.32], [-1.594, 8.284, -0.32], [-1.594, 2.761, -0.32], [0.0, 5.522, -0.32], [0.0, 0.0, -0.32], [1.594, 2.761, -0.32], [-6.377, 9.204, 0.32], [-4.783, 6.443, 0.32], [-3.188, 9.204, 0.32], [-3.188, 3.682, 0.32], [-1.594, 6.443, 0.32], [3.188, 3.682, 0.32], [0.0, 3.682, 0.32], [-6.377, 9.204, 2.277], [-4.783, 6.443, 2.277], [-3.188, 9.204, 2.277], [-3.188, 3.682, 2.277], [-1.594, 6.443, 2.277], [3.188, 3.682, 2.277], [0.0, 3.682, 2.277], [-4.783, 8.284, 2.917], [-3.188, 5.522, 2.917], [-1.594, 8.284, 2.917], [-1.594, 2.761, 2.917], [0.0, 5.522, 2.917], [0.0, 0.0, 2.917], [1.594, 2.761, 2.917], [-4.791, 8.282, 4.868], [-3.187, 5.516, 4.876], [-1.596, 8.276, 4.862], [-1.587, 2.759, 4.88], [0.005, 5.519, 4.878], [-0.004, 0.008, 4.873], [1.598, 2.772, 4.874], [-6.38, 9.216, 5.496], [-4.792, 6.436, 5.493], [-3.189, 9.203, 5.481], [-3.182, 3.675, 5.507], [-1.591, 6.442, 5.507], [3.189, 3.684, 5.532], [0.005, 3.681, 5.523], [-3.214, 9.211, 7.418], [1.59, 0.948, 7.448], [-3.175, 3.676, 7.47], [-1.601, 6.41, 7.465], [-4.788, 6.429, 7.443], [0.019, 3.683, 7.49], [3.197, 3.693, 7.507], [-4.798, 8.284, 8.027], [-3.202, 5.514, 8.056], [-7.946, 8.272, 8.068], [0.011, 5.522, 8.102], [-1.572, 2.776, 8.132], [-1.639, 8.28, 8.099], [1.604, 2.767, 8.157], [-1.644, 8.275, 9.884], [-4.812, 8.173, 9.958], [-7.877, 8.214, 10.014], [-3.243, 5.544, 10.046], [0.016, 5.636, 10.068], [-1.597, 2.777, 10.103], [1.709, 2.781, 10.145], [-4.995, 6.312, 10.436], [-1.644, 6.616, 10.465], [-3.099, 9.045, 10.578], [3.336, 3.669, 10.684], [-3.158, 3.736, 10.725], [0.058, 3.753, 10.834], [-6.31, 9.184, 10.793], [-0.062, 1.474, 12.525], [0.061, 4.273, 12.628], [-1.426, 7.498, 12.623], [-4.684, 9.273, 12.587], [-2.876, 3.918, 13.094], [2.048, 3.496, 13.722], [-4.193, 6.599, 13.812], [1.394, 2.127, 15.549], [-0.025, 7.793, 15.459], [-0.074, 4.812, 15.496], [-6.407, 7.54, 15.643], [3.338, 4.354, 16.303], [-2.924, 7.188, 16.367], [-4.521, 9.729, 16.623], [-2.875, 4.187, 16.567], [-5.123, 8.255, 18.414], [1.251, 5.486, 18.363], [-0.161, 8.09, 18.509], [1.316, 2.563, 18.655], [-3.229, 10.472, 19.277], [-1.568, 4.889, 19.243], [-3.044, 7.513, 19.368], [-1.554, 1.974, 19.574]]}}, {"contact_face": "(001)", "contact_strains_percent": [2.1, -5.4], "area_angstrom2": 70.4, "formula": "Ca22Ga72N72Si17", "electron_barrier_eV": 1.51, "hole_barrier_eV": 1.65, "interface_energy_J_per_m2": 1.15, "rough_electron_barrier_at_the_opposite_face_eV": 0.35, "k_mesh": [6, 2, 1], "largest_force_eV_per_angstrom": 0.061, "relaxation_settled": true, "thickest_mixed_layer_angstrom": 0.0, "contact_atoms": 39, "contact_atoms_over_3.6_angstrom_from_the_semiconductors": 30, "structure_from_the_learned_potential": {"lattice_angstrom": [[4.783, 2.761, 0.0], [-6.377, 11.045, 0.0], [3.752, -1.648, 37.97]], "species": ["Ca", "Ca", "Si", "Si", "Ca", "Si", "Si", "Ca", "Ca", "Ca", "Si", "Ga", "Ga", "N", "Ga", "Ga", "N", "N", "N", "N", "Ga", "N", "Ga", "Ga", "Ga", "N", "N", "Ga", "N", "Ga", "N", "Ga", "Ga", "Ga", "N", "N", "Ga", "N", "Ga", "N", "N", "N", "Ga", "Ga", "Ga", "Ga", "Ga", "Ga", "Ga", "Ga", "Ga", "N", "N", "N", "N", "N", "N", "N", "N", "Ga", "Ga", "Ga", "Ga", "Ga", "Ga", "Ga", "Ga", "N", "N", "N", "N", "N", "N", "N", "N", "Ga", "Ga", "Ga", "Ga", "Ga", "Ga", "Ga", "Ga", "N", "N", "N", "N", "N", "N", "N", "N", "Ga", "Ga", "Ga", "Ga", "Ga", "Ga", "Ga", "Ga", "N", "N", "N", "N", "N", "N", "N", "N", "Ga", "Ga", "Ga", "Ga", "Ga", "Ga", "Ga", "Ga", "N", "N", "N", "N", "N", "N", "N", "N", "Ga", "Ga", "Ga", "Ga", "Ga", "Ga", "Ga", "Ga", "N", "N", "N", "N", "N", "N", "N", "N", "Ga", "Ga", "Ga", "Ga", "Ga", "Ga", "Ga", "Ga", "N", "N", "N", "N", "N", "N", "N", "N", "Ca", "Ca", "Ca", "Ca", "Si", "Si", "Si", "Ca", "Ca", "Ca", "Si", "Si", "Si", "Ca", "Ca", "Ca", "Si", "Si", "Si", "Ca", "Ca", "Ca", "Si", "Si", "Si", "Ca", "Ca", "Ca"], "cartesian_positions_angstrom": [[1.149, 8.659, -15.271], [-2.648, 11.461, -15.219], [-5.707, 11.131, -15.147], [1.7, 5.53, -15.227], [-0.002, 3.127, -15.169], [-1.928, 8.456, -15.118], [2.497, 6.617, -13.197], [3.125, 3.602, -13.279], [-0.621, 6.39, -13.398], [-4.15, 9.117, -13.235], [-4.967, 12.102, -12.957], [1.737, 8.223, -11.263], [-3.137, 11.219, -11.021], [-3.128, 9.299, -11.152], [-1.566, 2.883, -10.874], [-6.192, 11.156, -10.84], [-1.365, 6.472, -11.191], [3.275, 3.748, -10.289], [0.261, 9.287, -10.602], [-1.533, 12.047, -10.287], [-1.497, 8.351, -10.695], [0.065, 3.718, -10.127], [-4.571, 8.422, -10.271], [1.638, 2.731, -10.786], [0.104, 5.588, -10.472], [1.683, 6.564, -10.067], [-4.644, 11.986, -10.008], [0.191, 9.143, -8.483], [-1.5, 8.269, -8.802], [-1.56, 11.988, -8.219], [-4.623, 8.298, -8.096], [1.695, 6.508, -8.111], [0.056, 3.698, -8.115], [-4.682, 11.937, -8.093], [1.669, 2.776, -7.526], [0.039, 5.589, -7.525], [-2.864, 9.071, -7.703], [-1.544, 13.804, -7.541], [-1.556, 6.691, -7.71], [-3.065, 10.997, -7.484], [1.637, 8.343, -7.509], [3.249, 5.528, -7.518], [3.251, 3.705, -8.209], [-4.79, 8.266, -5.341], [-3.184, 11.068, -5.505], [-3.216, 5.516, -5.506], [-1.661, 8.242, -5.584], [-1.572, 2.759, -5.528], [0.016, 5.508, -5.493], [0.014, 0.023, -5.554], [1.626, 2.777, -5.537], [-1.586, 11.979, -4.919], [-4.774, 11.979, -4.912], [-0.042, 9.187, -4.913], [-3.226, 9.225, -4.858], [1.604, 6.439, -4.906], [-1.603, 6.401, -4.864], [3.213, 3.684, -4.899], [0.021, 3.671, -4.905], [-1.594, 11.965, -2.917], [-4.783, 11.965, -2.917], [0.0, 9.204, -2.917], [-3.188, 9.204, -2.917], [1.594, 6.443, -2.917], [-1.594, 6.443, -2.917], [3.188, 3.682, -2.917], [0.0, 3.682, -2.917], [-4.783, 8.284, -2.277], [-3.188, 11.045, -2.277], [-3.188, 5.522, -2.277], [-1.594, 8.284, -2.277], [-1.594, 2.761, -2.277], [0.0, 5.522, -2.277], [0.0, 0.0, -2.277], [1.594, 2.761, -2.277], [-4.783, 8.284, -0.32], [-3.188, 11.045, -0.32], [-3.188, 5.522, -0.32], [-1.594, 8.284, -0.32], [-1.594, 2.761, -0.32], [0.0, 5.522, -0.32], [0.0, 0.0, -0.32], [1.594, 2.761, -0.32], [-1.594, 11.965, 0.32], [-4.783, 11.965, 0.32], [0.0, 9.204, 0.32], [-3.188, 9.204, 0.32], [1.594, 6.443, 0.32], [-1.594, 6.443, 0.32], [3.188, 3.682, 0.32], [0.0, 3.682, 0.32], [-1.594, 11.965, 2.277], [-4.783, 11.965, 2.277], [0.0, 9.204, 2.277], [-3.188, 9.204, 2.277], [1.594, 6.443, 2.277], [-1.594, 6.443, 2.277], [3.188, 3.682, 2.277], [0.0, 3.682, 2.277], [-4.783, 8.284, 2.917], [-3.188, 11.045, 2.917], [-3.188, 5.522, 2.917], [-1.594, 8.284, 2.917], [-1.594, 2.761, 2.917], [0.0, 5.522, 2.917], [0.0, 0.0, 2.917], [1.594, 2.761, 2.917], [-4.778, 8.285, 4.869], [-3.189, 11.053, 4.874], [-3.188, 5.528, 4.869], [-1.59, 8.286, 4.875], [-1.597, 2.762, 4.876], [-0.002, 5.524, 4.868], [0.003, 0.005, 4.872], [1.594, 2.76, 4.866], [-1.586, 11.966, 5.506], [-4.782, 11.968, 5.517], [0.003, 9.209, 5.519], [-3.187, 9.208, 5.508], [1.586, 6.452, 5.498], [-1.597, 6.445, 5.513], [3.186, 3.676, 5.501], [0.003, 3.683, 5.495], [-3.179, 9.219, 7.454], [-1.575, 11.978, 7.454], [1.57, 6.458, 7.45], [0.018, 3.676, 7.448], [0.017, 9.205, 7.476], [-1.594, 6.43, 7.471], [3.163, 3.661, 7.457], [1.583, 0.947, 7.481], [3.174, 5.527, 8.007], [-3.172, 11.063, 8.078], [-1.593, 8.291, 8.086], [-0.003, 5.51, 8.092], [-1.602, 13.804, 8.092], [-4.766, 8.29, 8.118], [-3.186, 5.526, 8.132], [1.582, 2.766, 8.142], [3.135, 5.536, 9.907], [-3.181, 11.143, 9.998], [-1.601, 8.24, 10.012], [-4.695, 8.29, 10.053], [4.724, 2.817, 10.041], [-0.002, 5.427, 10.055], [-3.116, 5.521, 10.117], [1.566, 2.776, 10.191], [-4.791, 11.95, 10.697], [3.169, 3.73, 10.706], [-1.544, 6.459, 10.735], [1.585, 6.406, 10.736], [-3.176, 9.279, 10.77], [-0.086, 3.628, 10.757], [0.012, 9.172, 10.801], [-1.54, 11.99, 10.817], [-1.566, 10.09, 12.166], [0.074, 7.13, 12.325], [-4.845, 10.457, 12.357], [-1.25, 2.416, 12.497], [1.919, 6.793, 14.788], [0.66, 1.224, 14.819], [-1.88, 9.569, 14.921], [-3.56, 7.03, 14.817], [-2.716, 12.591, 14.888], [0.172, 4.29, 14.967], [-2.157, 5.094, 16.847], [1.504, 2.292, 16.851], [-1.11, 10.623, 16.909], [-0.43, 7.549, 16.769], [3.238, 4.786, 16.797], [-4.223, 10.301, 16.773], [1.769, 6.714, 18.815], [0.688, 1.176, 18.85], [-1.952, 9.458, 18.862], [0.071, 4.268, 18.82], [-2.598, 12.539, 18.818], [-3.634, 7.024, 18.817], [-2.178, 5.09, 20.793], [1.551, 2.323, 20.797], [-1.119, 10.611, 20.818], [-0.458, 7.527, 20.802], [3.225, 4.795, 20.776], [-4.211, 10.288, 20.784]]}, "structure_relaxed_in_r2scan": {"lattice_angstrom": [[4.783, 2.761, 0.0], [-6.377, 11.045, 0.0], [3.938, -1.735, 37.966]], "species": ["Ca", "Ca", "Si", "Si", "Ca", "Si", "Si", "Ca", "Ca", "Ca", "Si", "Ga", "Ga", "N", "Ga", "Ga", "N", "N", "N", "N", "Ga", "N", "Ga", "Ga", "Ga", "N", "N", "Ga", "N", "Ga", "N", "Ga", "Ga", "Ga", "N", "N", "Ga", "N", "Ga", "N", "N", "N", "Ga", "Ga", "Ga", "Ga", "Ga", "Ga", "Ga", "Ga", "Ga", "N", "N", "N", "N", "N", "N", "N", "N", "Ga", "Ga", "Ga", "Ga", "Ga", "Ga", "Ga", "Ga", "N", "N", "N", "N", "N", "N", "N", "N", "Ga", "Ga", "Ga", "Ga", "Ga", "Ga", "Ga", "Ga", "N", "N", "N", "N", "N", "N", "N", "N", "Ga", "Ga", "Ga", "Ga", "Ga", "Ga", "Ga", "Ga", "N", "N", "N", "N", "N", "N", "N", "N", "Ga", "Ga", "Ga", "Ga", "Ga", "Ga", "Ga", "Ga", "N", "N", "N", "N", "N", "N", "N", "N", "Ga", "Ga", "Ga", "Ga", "Ga", "Ga", "Ga", "Ga", "N", "N", "N", "N", "N", "N", "N", "N", "Ga", "Ga", "Ga", "Ga", "Ga", "Ga", "Ga", "Ga", "N", "N", "N", "N", "N", "N", "N", "N", "Ca", "Ca", "Ca", "Ca", "Si", "Si", "Si", "Ca", "Ca", "Ca", "Si", "Si", "Si", "Ca", "Ca", "Ca", "Si", "Si", "Si", "Ca", "Ca", "Ca", "Si", "Si", "Si", "Ca", "Ca", "Ca"], "cartesian_positions_angstrom": [[0.604, 8.798, -15.015], [-2.812, 11.491, -15.224], [-5.889, 11.13, -15.091], [1.438, 5.63, -14.998], [-0.189, 3.13, -15.03], [-2.261, 8.34, -15.304], [1.783, 6.431, -12.723], [3.041, 3.563, -13.096], [-1.214, 6.403, -13.234], [-3.491, 9.359, -12.965], [-5.01, 12.063, -12.895], [1.578, 8.225, -10.646], [-3.235, 11.118, -10.522], [-3.231, 9.222, -10.185], [-1.624, 2.836, -10.708], [-6.244, 11.048, -10.761], [-1.56, 6.373, -10.135], [3.205, 3.68, -10.231], [-0.014, 9.124, -10.065], [-1.601, 11.993, -10.081], [-1.6, 8.255, -10.975], [0.016, 3.674, -10.082], [-4.917, 8.115, -10.952], [1.545, 2.669, -10.714], [0.127, 5.53, -10.618], [1.634, 6.439, -9.872], [-4.803, 11.987, -9.877], [-0.011, 9.187, -8.134], [-1.61, 8.271, -7.505], [-1.578, 11.964, -8.111], [-4.776, 8.274, -7.497], [1.612, 6.448, -7.972], [0.011, 3.681, -8.088], [-4.781, 11.965, -7.977], [1.615, 2.79, -7.461], [-0.009, 5.513, -7.451], [-3.197, 9.182, -8.196], [-1.615, 13.798, -7.455], [-1.589, 6.436, -8.135], [-3.168, 11.018, -7.472], [1.601, 8.304, -7.447], [3.222, 5.493, -7.46], [3.204, 3.674, -8.153], [-4.775, 8.279, -5.531], [-3.173, 11.025, -5.511], [-3.188, 5.538, -5.497], [-1.6, 8.282, -5.534], [-1.579, 2.748, -5.495], [-0.009, 5.522, -5.492], [-0.008, -0.011, -5.495], [1.605, 2.772, -5.496], [-1.587, 11.957, -4.879], [-4.776, 11.962, -4.891], [-0.008, 9.204, -4.883], [-3.187, 9.193, -4.879], [1.602, 6.442, -4.886], [-1.592, 6.45, -4.871], [3.195, 3.679, -4.864], [0.006, 3.68, -4.872], [-1.594, 11.965, -2.917], [-4.783, 11.965, -2.917], [0.0, 9.204, -2.917], [-3.188, 9.204, -2.917], [1.594, 6.443, -2.917], [-1.594, 6.443, -2.917], [3.188, 3.682, -2.917], [0.0, 3.682, -2.917], [-4.783, 8.284, -2.277], [-3.188, 11.045, -2.277], [-3.188, 5.522, -2.277], [-1.594, 8.284, -2.277], [-1.594, 2.761, -2.277], [0.0, 5.522, -2.277], [0.0, 0.0, -2.277], [1.594, 2.761, -2.277], [-4.783, 8.284, -0.32], [-3.188, 11.045, -0.32], [-3.188, 5.522, -0.32], [-1.594, 8.284, -0.32], [-1.594, 2.761, -0.32], [0.0, 5.522, -0.32], [0.0, 0.0, -0.32], [1.594, 2.761, -0.32], [-1.594, 11.965, 0.32], [-4.783, 11.965, 0.32], [0.0, 9.204, 0.32], [-3.188, 9.204, 0.32], [1.594, 6.443, 0.32], [-1.594, 6.443, 0.32], [3.188, 3.682, 0.32], [0.0, 3.682, 0.32], [-1.594, 11.965, 2.277], [-4.783, 11.965, 2.277], [0.0, 9.204, 2.277], [-3.188, 9.204, 2.277], [1.594, 6.443, 2.277], [-1.594, 6.443, 2.277], [3.188, 3.682, 2.277], [0.0, 3.682, 2.277], [-4.783, 8.284, 2.917], [-3.188, 11.045, 2.917], [-3.188, 5.522, 2.917], [-1.594, 8.284, 2.917], [-1.594, 2.761, 2.917], [0.0, 5.522, 2.917], [0.0, 0.0, 2.917], [1.594, 2.761, 2.917], [-4.776, 8.284, 4.872], [-3.186, 11.052, 4.877], [-3.185, 5.528, 4.872], [-1.587, 8.285, 4.879], [-1.594, 2.761, 4.88], [-0.0, 5.523, 4.872], [0.006, 0.004, 4.876], [1.597, 2.759, 4.869], [-1.582, 11.966, 5.504], [-4.778, 11.968, 5.514], [0.007, 9.209, 5.518], [-3.183, 9.209, 5.505], [1.59, 6.452, 5.494], [-1.593, 6.446, 5.512], [3.19, 3.676, 5.497], [0.007, 3.683, 5.491], [-3.172, 9.22, 7.456], [-1.568, 11.977, 7.457], [1.577, 6.46, 7.45], [0.027, 3.677, 7.449], [0.025, 9.205, 7.48], [-1.587, 6.431, 7.475], [3.169, 3.66, 7.458], [1.59, 0.948, 7.483], [3.182, 5.527, 7.998], [-3.166, 11.063, 8.076], [-1.588, 8.293, 8.084], [0.006, 5.512, 8.086], [-1.595, 13.804, 8.087], [-4.757, 8.29, 8.116], [-3.178, 5.525, 8.133], [1.59, 2.766, 8.137], [3.148, 5.536, 9.9], [-3.175, 11.147, 10.003], [-1.595, 8.24, 10.018], [-4.686, 8.293, 10.059], [4.728, 2.818, 10.043], [0.008, 5.427, 10.058], [-3.102, 5.52, 10.128], [1.571, 2.779, 10.202], [-4.784, 11.951, 10.699], [3.178, 3.735, 10.705], [-1.532, 6.46, 10.734], [1.6, 6.402, 10.745], [-3.168, 9.286, 10.775], [-0.08, 3.63, 10.749], [0.018, 9.175, 10.8], [-1.527, 11.989, 10.811], [-1.559, 10.103, 12.173], [0.086, 7.15, 12.321], [-4.85, 10.473, 12.375], [-1.292, 2.455, 12.496], [1.886, 6.794, 14.784], [0.647, 1.251, 14.864], [-1.897, 9.608, 14.936], [-3.596, 7.047, 14.864], [-2.742, 12.604, 14.995], [0.121, 4.302, 15.026], [-2.239, 5.074, 16.863], [1.421, 2.271, 16.96], [-1.194, 10.629, 16.981], [-0.501, 7.535, 16.788], [3.173, 4.756, 16.84], [-4.271, 10.276, 16.85], [1.706, 6.669, 18.782], [0.634, 1.126, 18.966], [-2.003, 9.43, 18.927], [-0.008, 4.221, 18.908], [-2.673, 12.506, 18.939], [-3.708, 7.002, 18.868], [-2.313, 5.017, 20.748], [1.428, 2.298, 20.967], [-1.187, 10.591, 20.906], [-0.572, 7.47, 20.83], [3.13, 4.713, 20.859], [-4.249, 10.24, 20.934]]}}, {"contact_face": "(010)", "contact_strains_percent": [6.5, -6.8], "area_angstrom2": 52.8, "formula": "Ca18Ga48N52Si16", "electron_barrier_eV": 1.58, "hole_barrier_eV": 1.58, "interface_energy_J_per_m2": 0.87, "rough_electron_barrier_at_the_opposite_face_eV": 0.54, "depth_of_the_deepest_atom_whose_bonding_differs_from_the_bulks_angstrom": 5.2, "k_mesh": [4, 4, 1], "largest_force_eV_per_angstrom": 0.12, "relaxation_settled": true, "thickest_mixed_layer_angstrom": 2.2, "contact_atoms": 34, "contact_atoms_over_3.6_angstrom_from_the_semiconductors": 18, "structure_from_the_learned_potential": {"lattice_angstrom": [[-3.188, 5.523, 0.0], [-6.377, -5.523, 0.0], [-2.187, 2.523, 36.992]], "species": ["Ca", "Ca", "Ca", "N", "Si", "Si", "N", "N", "Ca", "Ca", "Ca", "N", "Ga", "N", "N", "N", "Ga", "Ga", "Ga", "N", "N", "Ga", "N", "Ga", "Ga", "Ga", "Ga", "Ga", "Ga", "Ga", "N", "N", "N", "N", "N", "N", "Ga", "Ga", "Ga", "Ga", "Ga", "Ga", "N", "N", "N", "N", "N", "N", "Ga", "Ga", "Ga", "Ga", "Ga", "Ga", "N", "N", "N", "N", "N", "N", "Ga", "Ga", "Ga", "Ga", "Ga", "Ga", "N", "N", "N", "N", "N", "N", "Ga", "Ga", "Ga", "Ga", "Ga", "Ga", "N", "N", "N", "N", "N", "N", "Ga", "Ga", "Ga", "Ga", "Ga", "Ga", "N", "N", "N", "N", "N", "N", "Ga", "Ga", "Ga", "Ga", "Ga", "Ga", "N", "N", "N", "N", "N", "N", "Si", "Si", "Ca", "Ca", "Ca", "Ca", "Ca", "Ca", "Si", "Si", "Si", "Si", "Si", "Si", "Ca", "Ca", "Ca", "Ca", "Ca", "Ca", "Si", "Si", "Si", "Si", "Si", "Si"], "cartesian_positions_angstrom": [[-4.859, -3.139, -13.129], [-4.033, 0.69, -13.038], [-9.021, -1.419, -12.79], [-6.968, -0.398, -12.089], [-2.394, -1.725, -11.686], [-3.772, -4.594, -10.929], [-3.492, -0.534, -11.057], [-2.709, -3.43, -11.586], [-5.623, -1.617, -10.358], [-4.198, 1.591, -9.976], [-1.172, 0.853, -10.853], [-5.343, -3.977, -10.576], [-8.206, 1.152, -8.634], [-6.408, 0.431, -9.298], [-4.806, 2.732, -7.587], [-2.098, 2.42, -9.421], [-6.647, -1.592, -7.512], [-2.889, 3.63, -8.088], [-5.323, 0.726, -7.615], [-6.406, -5.46, -7.709], [-3.354, 0.09, -7.5], [-3.188, -1.751, -7.882], [-4.871, -2.666, -7.64], [-1.73, 1.248, -7.855], [-6.359, 0.025, -5.463], [-4.762, 2.79, -5.52], [-4.797, -2.784, -5.531], [-3.205, 0.015, -5.472], [-8.012, -2.812, -5.538], [0.027, 0.004, -5.606], [-7.976, 0.92, -4.915], [-3.204, -1.849, -4.937], [-6.391, -1.861, -4.901], [-4.76, 0.963, -4.847], [-3.182, 3.706, -4.917], [-1.575, 0.871, -4.893], [-7.971, 0.92, -2.917], [-3.188, -1.841, -2.917], [-6.377, -1.841, -2.917], [-4.783, 0.92, -2.917], [-3.188, 3.682, -2.917], [-1.594, 0.92, -2.917], [-6.377, 0.0, -2.277], [-4.783, 2.761, -2.277], [-4.783, -2.761, -2.277], [-3.188, 0.0, -2.277], [-7.971, -2.761, -2.277], [0.0, 0.0, -2.277], [-6.377, 0.0, -0.32], [-4.783, 2.761, -0.32], [-4.783, -2.761, -0.32], [-3.188, 0.0, -0.32], [-7.971, -2.761, -0.32], [0.0, 0.0, -0.32], [-7.971, 0.92, 0.32], [-3.188, -1.841, 0.32], [-6.377, -1.841, 0.32], [-4.783, 0.92, 0.32], [-3.188, 3.682, 0.32], [-1.594, 0.92, 0.32], [-7.971, 0.92, 2.277], [-3.188, -1.841, 2.277], [-6.377, -1.841, 2.277], [-4.783, 0.92, 2.277], [-3.188, 3.682, 2.277], [-1.594, 0.92, 2.277], [-6.377, 0.0, 2.917], [-4.783, 2.761, 2.917], [-4.783, -2.761, 2.917], [-3.188, 0.0, 2.917], [-7.971, -2.761, 2.917], [0.0, 0.0, 2.917], [-6.379, 0.001, 4.867], [-4.785, 2.768, 4.868], [-4.783, -2.758, 4.869], [-3.181, 0.002, 4.872], [-7.969, -2.762, 4.87], [0.001, 0.006, 4.87], [-7.971, 0.923, 5.51], [-3.193, -1.84, 5.51], [-6.378, -1.839, 5.509], [-4.783, 0.922, 5.489], [-3.187, 3.686, 5.502], [-1.589, 0.924, 5.521], [-4.77, 0.927, 7.432], [-3.18, 3.689, 7.452], [-7.975, 0.926, 7.464], [-6.377, -1.841, 7.463], [-3.211, -1.841, 7.47], [-1.586, 0.926, 7.486], [-4.779, 2.765, 8.067], [-3.195, 0.007, 8.078], [-6.362, 0.013, 8.082], [-7.975, -2.743, 8.115], [-9.552, -0.01, 8.121], [-4.804, -2.77, 8.116], [-4.842, 2.79, 9.996], [-6.371, 0.004, 10.005], [-3.143, -0.015, 10.032], [-7.936, -2.764, 10.075], [-9.54, 0.037, 10.085], [-4.832, -2.774, 10.098], [-3.218, -1.837, 10.618], [-1.582, 0.922, 10.638], [-4.755, 0.941, 10.697], [-3.221, 3.667, 10.755], [-6.393, -1.8, 10.79], [-7.943, 0.902, 10.796], [-4.563, 1.16, 12.486], [-3.509, 3.356, 12.524], [-7.305, -0.532, 12.627], [-3.454, -2.109, 12.832], [-1.485, 1.034, 12.882], [-4.643, 0.462, 15.366], [-3.494, 4.037, 15.386], [-5.658, -3.278, 15.615], [-7.252, -0.514, 16.23], [-2.997, -2.334, 16.226], [-1.951, 1.307, 16.221], [-6.736, 1.333, 17.724], [-2.478, -0.506, 17.721], [-7.772, -2.366, 17.717], [-5.14, -1.403, 18.487], [-4.072, 2.257, 18.419], [-6.183, -5.164, 18.49], [-6.742, 1.332, 20.891], [-2.47, -0.531, 20.85], [-7.767, -2.447, 20.867], [-5.169, -1.464, 21.691], [-4.128, 2.406, 21.45], [-6.229, -5.118, 21.714], [-4.4, 0.539, 22.86], [-3.411, 3.988, 23.101], [-5.44, -3.43, 23.184]]}, "structure_relaxed_in_r2scan": {"lattice_angstrom": [[-3.188, 5.523, 0.0], [-6.377, -5.523, 0.0], [-2.253, 2.52, 36.766]], "species": ["Ca", "Ca", "Ca", "N", "Si", "Si", "N", "N", "Ca", "Ca", "Ca", "N", "Ga", "N", "N", "N", "Ga", "Ga", "Ga", "N", "N", "Ga", "N", "Ga", "Ga", "Ga", "Ga", "Ga", "Ga", "Ga", "N", "N", "N", "N", "N", "N", "Ga", "Ga", "Ga", "Ga", "Ga", "Ga", "N", "N", "N", "N", "N", "N", "Ga", "Ga", "Ga", "Ga", "Ga", "Ga", "N", "N", "N", "N", "N", "N", "Ga", "Ga", "Ga", "Ga", "Ga", "Ga", "N", "N", "N", "N", "N", "N", "Ga", "Ga", "Ga", "Ga", "Ga", "Ga", "N", "N", "N", "N", "N", "N", "Ga", "Ga", "Ga", "Ga", "Ga", "Ga", "N", "N", "N", "N", "N", "N", "Ga", "Ga", "Ga", "Ga", "Ga", "Ga", "N", "N", "N", "N", "N", "N", "Si", "Si", "Ca", "Ca", "Ca", "Ca", "Ca", "Ca", "Si", "Si", "Si", "Si", "Si", "Si", "Ca", "Ca", "Ca", "Ca", "Ca", "Ca", "Si", "Si", "Si", "Si", "Si", "Si"], "cartesian_positions_angstrom": [[-4.81, -3.045, -12.916], [-3.927, 0.64, -12.843], [-8.908, -1.406, -12.521], [-6.814, -0.414, -11.954], [-2.309, -1.741, -11.444], [-3.648, -4.591, -10.815], [-3.459, -0.646, -10.796], [-2.507, -3.451, -11.416], [-5.586, -1.643, -10.097], [-4.07, 1.417, -9.783], [-1.046, 0.887, -10.66], [-5.233, -3.952, -10.545], [-8.194, 1.161, -8.556], [-6.356, 0.451, -9.21], [-4.884, 2.816, -7.611], [-1.972, 2.538, -9.225], [-7.274, -1.754, -7.724], [-3.505, 3.953, -8.759], [-5.43, 0.81, -7.527], [-6.502, -5.374, -7.706], [-3.416, 0.168, -7.478], [-3.284, -1.685, -7.889], [-4.931, -2.639, -7.644], [-1.793, 1.308, -7.697], [-6.398, 0.023, -5.518], [-4.767, 2.807, -5.544], [-4.843, -2.763, -5.596], [-3.234, 0.032, -5.444], [-7.968, -2.825, -5.527], [0.02, -0.019, -5.619], [-8.008, 0.935, -4.911], [-3.222, -1.844, -4.938], [-6.382, -1.835, -4.857], [-4.766, 0.99, -4.81], [-3.171, 3.687, -4.916], [-1.578, 0.84, -4.847], [-7.971, 0.92, -2.917], [-3.188, -1.841, -2.917], [-6.377, -1.841, -2.917], [-4.783, 0.92, -2.917], [-3.188, 3.682, -2.917], [-1.594, 0.92, -2.917], [-6.377, 0.0, -2.277], [-4.783, 2.761, -2.277], [-4.783, -2.761, -2.277], [-3.188, 0.0, -2.277], [-7.971, -2.761, -2.277], [0.0, 0.0, -2.277], [-6.377, 0.0, -0.32], [-4.783, 2.761, -0.32], [-4.783, -2.761, -0.32], [-3.188, 0.0, -0.32], [-7.971, -2.761, -0.32], [0.0, 0.0, -0.32], [-7.971, 0.92, 0.32], [-3.188, -1.841, 0.32], [-6.377, -1.841, 0.32], [-4.783, 0.92, 0.32], [-3.188, 3.682, 0.32], [-1.594, 0.92, 0.32], [-7.971, 0.92, 2.277], [-3.188, -1.841, 2.277], [-6.377, -1.841, 2.277], [-4.783, 0.92, 2.277], [-3.188, 3.682, 2.277], [-1.594, 0.92, 2.277], [-6.377, 0.0, 2.917], [-4.783, 2.761, 2.917], [-4.783, -2.761, 2.917], [-3.188, 0.0, 2.917], [-7.971, -2.761, 2.917], [0.0, 0.0, 2.917], [-6.379, -0.001, 4.875], [-4.785, 2.765, 4.875], [-4.784, -2.761, 4.876], [-3.183, -0.0, 4.878], [-7.97, -2.763, 4.877], [0.001, 0.002, 4.876], [-7.971, 0.921, 5.508], [-3.193, -1.842, 5.506], [-6.378, -1.84, 5.507], [-4.782, 0.921, 5.489], [-3.187, 3.683, 5.501], [-1.59, 0.922, 5.516], [-4.767, 0.924, 7.438], [-3.178, 3.688, 7.459], [-7.975, 0.926, 7.47], [-6.375, -1.845, 7.469], [-3.208, -1.84, 7.471], [-1.584, 0.923, 7.487], [-4.779, 2.764, 8.059], [-3.189, 0.006, 8.078], [-6.361, 0.012, 8.073], [-7.971, -2.749, 8.11], [-9.553, -0.01, 8.117], [-4.796, -2.768, 8.112], [-4.834, 2.79, 9.991], [-6.374, 0.005, 10.003], [-3.142, -0.016, 10.044], [-7.93, -2.767, 10.084], [-9.542, 0.035, 10.094], [-4.827, -2.777, 10.11], [-3.204, -1.841, 10.634], [-1.58, 0.921, 10.659], [-4.753, 0.944, 10.681], [-3.215, 3.656, 10.737], [-6.385, -1.796, 10.77], [-7.941, 0.896, 10.774], [-4.595, 1.111, 12.484], [-3.476, 3.382, 12.524], [-7.294, -0.538, 12.627], [-3.438, -2.13, 12.854], [-1.518, 1.027, 12.913], [-4.66, 0.477, 15.328], [-3.471, 4.004, 15.361], [-5.664, -3.28, 15.646], [-7.243, -0.526, 16.244], [-2.985, -2.343, 16.221], [-1.956, 1.289, 16.226], [-6.752, 1.331, 17.706], [-2.49, -0.516, 17.699], [-7.782, -2.37, 17.709], [-5.132, -1.429, 18.545], [-4.069, 2.233, 18.451], [-6.191, -5.167, 18.543], [-6.727, 1.302, 20.888], [-2.483, -0.558, 20.862], [-7.761, -2.498, 20.891], [-5.215, -1.435, 21.661], [-4.162, 2.418, 21.448], [-6.28, -5.099, 21.706], [-4.342, 0.537, 22.881], [-3.376, 3.968, 23.091], [-5.418, -3.403, 23.087]]}}], "notes_on_the_results": {"notes": ["in cell 2 one or more of the contact's atoms have at least four N neighbours, as in their nitride, which the mixed layer's thickness can miss; the barrier is that of this reacted interface", "in cell 2 the two interfaces together hold much more N than the semiconductor's formula gives, as the search could add and remove atoms; a real contact with less N to draw on could have another barrier", "in 1 of its 4 cells the two crystals have mixed, so the interface isn't abrupt: the barrier there is that of the mixed layer found, and not of the contact's own crystal and face, and the interface energy includes the heat of that reaction, as far as this thin cell and short search let it go", "the search could add or remove atoms at the chemical potentials given, as if from a reservoir, and the interface energy includes what that gained; had the two crystals been their only source, with pure elements left over, the same cells would give 1.40 J/m², or less if those elements reacted in turn"]}, "run_times": ["structure search with the learned potential PET-MAD, 4 runs (134 to 183 atoms): 441 to 971 s each on 16 vCPUs (AMD EPYC, Intel Xeon).", "r²SCAN relaxation in our DFT code, 4 runs (134 to 183 atoms): 260 to 807 s each on 16 vCPUs (AMD EPYC).", "r²SCAN single point in our DFT code (174 atoms): 673 s on 16 vCPUs (AMD EPYC).", "r²SCAN single point in our DFT code, 3 runs (134 to 183 atoms): 109 to 220 s each on 16 vCPUs (AMD EPYC)."]}